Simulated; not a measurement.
{"formula": "KTiI3", "space_group": "P1", "property": "refractive index and optical absorption", "method": {"name": "r²SCAN+U+rVV10 by independent particles, moved to HSE06's gap, without excitons, local fields, phonons or spin–orbit coupling", "program": "dft", "known_error": "We have no test on magnets, and in our tests on 54 other crystals with direct gaps over 1.2 eV, it missed the refractive index measured below the gap by 3% on average."}, "notes": ["In a magnet one shift for all transitions is crude, and those within an ion's own shell, which colour many such crystals, are missing. If p, d or f levels of I form a band edge, spin–orbit coupling mixes them, which can brighten a weak or forbidden transition, though not one that parity forbids, and can shrink the spread between polarisations.", "HSE06 can hold up moments and open a false gap in a compound that is really a metal, as many with one d electron or a mixed valence are.", "The onsets share the error of HSE06's gap. In our tests on 44 magnetic insulators of 3d metals, HSE06 missed the measured gap, mostly an edge of absorption, by 0.7 eV on average, and was usually too wide.", "Coordinates of k are in the reciprocal axes of the conventional cell.", "The remaining notes are on the crystal's structure and ground state.", "In our tests on five chlorides and bromides, the gap in r²SCAN with a U was up to 1.5 eV too narrow.", "r²SCAN+U+rVV10 can choose the wrong magnetic order, or give one to a crystal that really has none.", "With a U, an order of the d orbitals can distort a crystal far more than it really does."], "caution": "The crystal's structure or ground state is in some doubt; see the notes after the results.", "structure": {"cell": {"a": 7.046, "b": 13.703, "c": 13.733, "alpha": 119.87, "beta": 90.01, "gamma": 90}, "sites": [["K", "1a", 0, 0, 0], ["K", "1a", 0.0003, 0.6737, 0.3709], ["K", "1a", 0.0042, 0.3003, 0.6766], ["K", "1a", 0.4978, 0.3113, 0.9915], ["K", "1a", 0.503, 0.6792, 0.6873], ["K", "1a", 0.5028, 0.9848, 0.3679], ["Ti", "1a", 0.0833, 0.3237, 0.3482], ["Ti", "1a", 0.0951, 0.6593, 0.0162], ["Ti", "1a", 0.313, 0.9904, 0.6818], ["Ti", "1a", 0.585, 0.6597, 0.0172], ["Ti", "1a", 0.5934, 0.3244, 0.3481], ["Ti", "1a", 0.8129, 0.9912, 0.6825], ["I", "1a", 0.0635, 0.8174, 0.6787], ["I", "1a", 0.0642, 0.1604, 0.8555], ["I", "1a", 0.0638, 0.9973, 0.5139], ["I", "1a", 0.337, 0.5161, 0.4155], ["I", "1a", 0.3379, 0.2022, 0.1565], ["I", "1a", 0.3382, 0.259, 0.4742], ["I", "1a", 0.3389, 0.5935, 0.1479], ["I", "1a", 0.339, 0.8571, 0.0849], ["I", "1a", 0.3401, 0.5263, 0.8206], ["I", "1a", 0.5632, 0.9845, 0.8503], ["I", "1a", 0.5637, 0.1643, 0.6851], ["I", "1a", 0.5646, 0.8214, 0.5085], ["I", "1a", 0.8369, 0.1269, 0.2818], ["I", "1a", 0.8382, 0.3888, 0.2159], ["I", "1a", 0.8376, 0.4523, 0.5456], ["I", "1a", 0.839, 0.4674, 0.9479], ["I", "1a", 0.8387, 0.7259, 0.8915], ["I", "1a", 0.8404, 0.7854, 0.2072]], "relaxed_in": "r²SCAN+U+rVV10 (U = 1.4 eV on Ti)", "starting_structure": "a calculated one from the Materials Cloud three-dimensional crystals database, as copied in the data set Massive Atomic Diversity"}, "values": {"refractive_index_at_long_wavelengths": 1.96, "electronic_permittivity": 3.86, "refractive_index_at_589_nm": 2.03, "refractive_index_at_589_nm_by_polarisation": {"nearly perpendicular to the ac plane": 2.01, "at 4° from c": 2.02, "along a": 2.07}, "birefringence_at_long_wavelengths": 0.045, "birefringence_at_589_nm": 0.056, "abbe_number": null, "onset_of_direct_absorption_at_1_per_μm_eV": 3.51, "onset_above_band_gap_eV": 1.27, "onset_of_direct_absorption_at_10_per_μm_eV": 4.19, "direct_absorption_at_589_nm_per_μm": 0, "efficiency_of_an_ideal_solar_cell_0.5_μm_thick_by_direct_absorption_percent": 2.9}, "ground_state": {"method": "r²SCAN+U+rVV10", "program": "dft", "energy_above_hull_meV_per_atom": 23, "magnetic_order": "ferrimagnetic"}, "notes_on_the_results": {"notes": ["Every transition is moved up by 0.48 eV, which makes the least direct gap 2.24 eV, as in HSE06. That is also its band gap.", "The transition across r²SCAN+U+rVV10's least direct gap, at the zone-boundary point k = (0.5, 0, 0), is weak: its Kane energy 2|p|²/m is 0.01 eV, as a mean over polarisations. That is summed over the 2 transitions within about 0.03 eV of the lowest. The first transition at that point whose mean Kane energy is 1 eV or more lies 1.88 eV higher.", "Direct absorption that is under 1 per μm, but can still matter in a thick piece, begins at the least direct gap of 2.24 eV.", "Some polarisation reaches 1 per μm at 3.49 eV, and at 3.64 eV all of them do, a spread of 0.15 eV. The first polarisation lies at 3° from a and the last at 17° from b, 85° apart.", "Up to 9 eV, the mean ε₂, smoothed by 0.1 eV, has peaks of 1.8 at 4.3 eV and 6.0 at 8.0 eV.", "The mean index rises by 0.0534 from 656 to 486 nm, for an Abbe number of 19.4, which doesn't count, since the crystal absorbs at or near those wavelengths.", "Sunlight (AM1.5G) offers 9.9 mA/cm² above the band gap of 2.24 eV, of which a film 500 nm thick on a mirror, with no reflection at its front, absorbs 1.6. With only the radiative loss of a perfect absorber with that gap, a film's efficiency would be 2.9%.", "The remaining notes are on the crystal's structure and ground state.", "The crystal's relaxation moved far from the starting structure.", "The crystal's relaxation began in space group P6_3/m with 30 atoms in the primitive cell, and didn't keep that symmetry.", "Its opposed Ti moments are equal, as in an antiferromagnet, and it counts as ferrimagnetic only because no symmetry relates their sites."]}, "run_times": {"this_property": ["HSE06 single point with band energies, 2 runs (30 atoms, 8 k-points, bands at 3 k-points, spin-polarised): 7.4 to 9.2 min each on 32 vCPUs (Intel Xeon).", "PBEsol+U single point, 2 runs (30 atoms, 4 k-points, spin-polarised): 25 to 81 s each on 4 vCPUs (Intel Xeon).", "PBEsol+U search for the lowest filling of the orbitals (30 atoms, 4 k-points, spin-polarised, light settings): 11 min on 16 vCPUs (Intel Xeon).", "r²SCAN+U+rVV10 single point with independent-particle optics (30 atoms, 48 k-points, 438 bands, k·p interpolation between the k-points, spin-polarised): 19 min on 16 vCPUs (Intel Xeon).", "r²SCAN+U+rVV10 single point with independent-particle optics (30 atoms, 48 k-points, 1 k-point for the optics, 93 empty bands, spin-polarised): 34 min on 16 vCPUs (Intel Xeon).", "Together these used 26 vCPU-hours."]}}